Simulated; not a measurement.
{"formula": "C11H16O6", "space_group": "P2_1", "property": "electric field gradients and quadrupole couplings", "method": {"name": "r²SCAN+rVV10", "program": "dft", "known_error": "In our tests on 74 crystals, 83 quadrupole couplings of various elements lay typically 10% from the measured ones, and within 25% four times in five, though small ones can be far off."}, "notes": ["The gradients are for atoms at rest. Vzz is the tensor's principal value of largest size. A coupling is the size of eQVzz/h, for the isotope's tabulated quadrupole moment Q (Stone, IAEA, INDC(NDS)-0833, 2021). A site's number counts its element's sites in the structure's order.", "Our tests had no ²H. Where water or a CH₃, NH₃ or NH₄ group turns, a measured coupling is an average, and can be far smaller.", "The remaining notes are on the crystal's structure and ground state.", "In a crystal of molecules, the gap in r²SCAN+rVV10 was typically 35 to 45% narrower than by G₀W₀ in our tests."], "caution": "Some of these results are doubtful; see the notes after them.", "values": {"sites": {"C1": {"Vzz_1e21_V_per_m2": 0.96, "asymmetry": 0.64}, "C2": {"Vzz_1e21_V_per_m2": 3.55, "asymmetry": 0.2}, "C3": {"Vzz_1e21_V_per_m2": 4.41, "asymmetry": 0.25}, "C4": {"Vzz_1e21_V_per_m2": -3.97, "asymmetry": 0.89}, "C5": {"Vzz_1e21_V_per_m2": 1.23, "asymmetry": 0.19}, "C6": {"Vzz_1e21_V_per_m2": 3.25, "asymmetry": 0.28}, "C7": {"Vzz_1e21_V_per_m2": -3.84, "asymmetry": 0.94}, "C8": {"Vzz_1e21_V_per_m2": 4.62, "asymmetry": 0.22}, "C9": {"Vzz_1e21_V_per_m2": 1.09, "asymmetry": 0.65}, "C10": {"Vzz_1e21_V_per_m2": 2.73, "asymmetry": 0.58}, "C11": {"Vzz_1e21_V_per_m2": 2.5, "asymmetry": 0.75}, "H1": {"Vzz_1e21_V_per_m2": 3.9, "asymmetry": 0.14, "isotope": "2H", "quadrupole_coupling_size_MHz": 0.27, "highest_NQR_line_MHz": 0.211}, "H2": {"Vzz_1e21_V_per_m2": 2.67, "asymmetry": 0.03, "isotope": "2H", "quadrupole_coupling_size_MHz": 0.184, "highest_NQR_line_MHz": 0.139}, "H3": {"Vzz_1e21_V_per_m2": 2.62, "asymmetry": 0.04, "isotope": "2H", "quadrupole_coupling_size_MHz": 0.181, "highest_NQR_line_MHz": 0.138}, "H4": {"Vzz_1e21_V_per_m2": 2.78, "asymmetry": 0.04, "isotope": "2H", "quadrupole_coupling_size_MHz": 0.192, "highest_NQR_line_MHz": 0.146}, "H5": {"Vzz_1e21_V_per_m2": 2.76, "asymmetry": 0.04, "isotope": "2H", "quadrupole_coupling_size_MHz": 0.191, "highest_NQR_line_MHz": 0.145}, "H6": {"Vzz_1e21_V_per_m2": 2.79, "asymmetry": 0.04, "isotope": "2H", "quadrupole_coupling_size_MHz": 0.193, "highest_NQR_line_MHz": 0.146}, "H7": {"Vzz_1e21_V_per_m2": 3.25, "asymmetry": 0.18, "isotope": "2H", "quadrupole_coupling_size_MHz": 0.225, "highest_NQR_line_MHz": 0.179}, "H8": {"Vzz_1e21_V_per_m2": 2.64, "asymmetry": 0.06, "isotope": "2H", "quadrupole_coupling_size_MHz": 0.183, "highest_NQR_line_MHz": 0.14}, "H9": {"Vzz_1e21_V_per_m2": 2.57, "asymmetry": 0.03, "isotope": "2H", "quadrupole_coupling_size_MHz": 0.178, "highest_NQR_line_MHz": 0.135}, "H10": {"Vzz_1e21_V_per_m2": 2.78, "asymmetry": 0.04, "isotope": "2H", "quadrupole_coupling_size_MHz": 0.192, "highest_NQR_line_MHz": 0.146}, "H11": {"Vzz_1e21_V_per_m2": 2.83, "asymmetry": 0.03, "isotope": "2H", "quadrupole_coupling_size_MHz": 0.195, "highest_NQR_line_MHz": 0.148}, "H12": {"Vzz_1e21_V_per_m2": 2.82, "asymmetry": 0.03, "isotope": "2H", "quadrupole_coupling_size_MHz": 0.195, "highest_NQR_line_MHz": 0.148}, "H13": {"Vzz_1e21_V_per_m2": 2.8, "asymmetry": 0.03, "isotope": "2H", "quadrupole_coupling_size_MHz": 0.193, "highest_NQR_line_MHz": 0.146}, "H14": {"Vzz_1e21_V_per_m2": 2.82, "asymmetry": 0.03, "isotope": "2H", "quadrupole_coupling_size_MHz": 0.195, "highest_NQR_line_MHz": 0.148}, "H15": {"Vzz_1e21_V_per_m2": 2.75, "asymmetry": 0.08, "isotope": "2H", "quadrupole_coupling_size_MHz": 0.19, "highest_NQR_line_MHz": 0.146}, "H16": {"Vzz_1e21_V_per_m2": 2.87, "asymmetry": 0.05, "isotope": "2H", "quadrupole_coupling_size_MHz": 0.198, "highest_NQR_line_MHz": 0.151}, "O1": {"Vzz_1e21_V_per_m2": -16.4, "asymmetry": 0.88, "Vzz_axis": "at 87° to the line to its nearest atom, an H", "isotope": "17O", "quadrupole_coupling_size_MHz": 10.1, "highest_NQR_line_MHz": 2.74}, "O2": {"Vzz_1e21_V_per_m2": -14.7, "asymmetry": 0.01, "Vzz_axis": "at 89° to its shortest bond (to C)", "isotope": "17O", "quadrupole_coupling_size_MHz": 9.11, "highest_NQR_line_MHz": 2.73}, "O3": {"Vzz_1e21_V_per_m2": -14.6, "asymmetry": 0.05, "Vzz_axis": "at 89° to its shortest bond (to C)", "isotope": "17O", "quadrupole_coupling_size_MHz": 9.03, "highest_NQR_line_MHz": 2.71}, "O4": {"Vzz_1e21_V_per_m2": 15.9, "asymmetry": 0.97, "isotope": "17O", "quadrupole_coupling_size_MHz": 9.87, "highest_NQR_line_MHz": 2.62}, "O5": {"Vzz_1e21_V_per_m2": 15.8, "asymmetry": 0.4, "Vzz_axis": "at 34° to its shortest bond (to C)", "isotope": "17O", "quadrupole_coupling_size_MHz": 9.77, "highest_NQR_line_MHz": 2.85}, "O6": {"Vzz_1e21_V_per_m2": 15.3, "asymmetry": 0.42, "Vzz_axis": "at 34° to its shortest bond (to C)", "isotope": "17O", "quadrupole_coupling_size_MHz": 9.46, "highest_NQR_line_MHz": 2.75}}}, "structure": {"cell": {"a": 7.693, "b": 8.361, "c": 9.248, "beta": 96.57}, "sites": [["C", "2a", 0.0682, 0, 0.3217], ["C", "2a", 0.0919, 0.5863, 0.636], ["C", "2a", 0.1505, 0.7145, 0.7484], ["C", "2a", 0.1581, 0.6979, 0.0056], ["C", "2a", 0.216, 0.5976, 0.1356], ["C", "2a", 0.2445, 0.4721, 0.6149], ["C", "2a", 0.2827, 0.0507, 0.8378], ["C", "2a", 0.3018, 0.8118, 0.7027], ["C", "2a", 0.3522, 0.144, 0.9697], ["C", "2a", 0.4152, 0.5586, 0.6139], ["C", "2a", 0.4443, 0.7092, 0.6572], ["H", "2a", 0.0238, 0.5976, 0.425], ["H", "2a", 0.0396, 0.9389, 0.2176], ["H", "2a", 0.0407, 0.7927, 0.7644], ["H", "2a", 0.1132, 0.9107, 0.4032], ["H", "2a", 0.1108, 0.5131, 0.1489], ["H", "2a", 0.1731, 0.0865, 0.3133], ["H", "2a", 0.1238, 0.3045, 0.4933], ["H", "2a", 0.2515, 0.8912, 0.6139], ["H", "2a", 0.2558, 0.3851, 0.7045], ["H", "2a", 0.2423, 0.198, 0.0163], ["H", "2a", 0.2351, 0.6718, 0.2328], ["H", "2a", 0.3329, 0.5289, 0.1214], ["H", "2a", 0.4333, 0.2418, 0.9364], ["H", "2a", 0.4311, 0.0716, 0.0498], ["H", "2a", 0.4297, 0.266, 0.3488], ["H", "2a", 0.5195, 0.4892, 0.5743], ["O", "2a", 0.0494, 0.6738, 0.5039], ["O", "2a", 0.0742, 0.8205, 0.006], ["O", "2a", 0.1622, 0.0943, 0.7507], ["O", "2a", 0.2079, 0.3901, 0.4799], ["O", "2a", 0.2067, 0.6328, 0.8826], ["O", "2a", 0.3704, 0.9128, 0.824]], "relaxed_in": "r²SCAN+rVV10", "starting_structure": "a measured one from the Crystallography Open Database"}, "ground_state": {"method": "r²SCAN+rVV10", "program": "dft", "energy_above_hull_meV_per_atom": 193, "magnetic_order": "none"}, "notes_on_the_results": {"notes": ["By Löwdin's projections, O1's p orbital along the axis of Vzz holds 1.90 electrons, and the two across it 1.49 each on average; O4's p orbital along the axis of Vzz holds 1.32 electrons, and the two across it 1.80 each on average; O5's p orbital along the axis of Vzz holds 1.27 electrons, and the two across it 1.71 each on average. These counts move charge from anions to cations, so they compare only between sites with like neighbours, and to about 0.03 electron. In our tests such counts followed large changes of a gradient, but not always those of about 10%.", "Where the asymmetry is near 1, Vzz's sign and axis say little.", "The remaining notes are on the crystal's structure and ground state.", "Its volume ends 7% smaller than in the measured structure from which it began. The calculation leaves out thermal and zero-point expansion."]}, "run_times": {"this_property": ["r²SCAN+rVV10 single point with electric field gradients (66 atoms, 72 k-points): 26 s on 16 vCPUs (Intel Xeon).", "r²SCAN+rVV10 single point (66 atoms, 72 k-points): 49 s on 16 vCPUs (Intel Xeon).", "Together these used 20 vCPU-minutes."]}}